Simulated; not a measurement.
{"formula": "Sr2PtZn7", "space_group": "P-4m2", "property": "plasma frequency and Fermi velocity", "method": {"name": "r²SCAN", "program": "The DFT code and BoltzTraP2 26.3.1", "known_error": "In our tests on 28 metals, its plasma frequencies missed the measured ones by 13% in the median and were mostly too high, most of all in the magnets Fe and FeSn, at 1.7 and 2.6 times the measured."}, "notes": ["BoltzTraP2 interpolated the bands from 680 irreducible k-points. The sums over the Fermi surface are at 300 K, without spin–orbit coupling. The plasma frequency is Drude's, unscreened. All electrons are taken to have one mean free path λ, which isn't calculated. Correlations that make electrons heavier are left out."], "structure": {"cell": {"a": 4.298, "c": 10.719}, "sites": [["Sr", "2g", 0, 0.5, 0.2467], ["Pt", "1a", 0, 0, 0], ["Zn", "1b", 0.5, 0.5, 0], ["Zn", "1c", 0.5, 0.5, 0.5], ["Zn", "1d", 0, 0, 0.5], ["Zn", "2g", 0, 0.5, 0.6294], ["Zn", "2g", 0, 0.5, 0.8712]], "relaxed_in": "r²SCAN", "starting_structure": "a calculated one from the Alexandria database"}, "values": {"plasma_frequency_eV": 5.29, "rms_fermi_velocity_1e5_m_per_s": 6.79, "resistivity_times_mean_free_path_1e-16_ohm_m2": 12.6, "lowest_plasma_frequency_eV": 4.0, "highest_plasma_frequency_eV": 5.83, "resistivity_times_mean_free_path_along_best_axis_1e-16_ohm_m2": 10.4, "resistivity_times_mean_free_path_along_worst_axis_1e-16_ohm_m2": 22.3}, "ground_state": {"method": "r²SCAN", "program": "dft", "energy_above_hull_meV_per_atom": 58, "magnetic_order": "none"}, "notes_on_the_results": {"notes": ["The plasma frequency is 5.83 eV in the ab plane and 4.00 along c, with a root mean square of 5.29. On their own k-mesh, these sums have 0.46 states per eV and atom at the Fermi level.", "The resistivity times λ is 10.4 × 10⁻¹⁶ Ω m² in the ab plane and 22.3 along c, with a harmonic mean of 12.6."]}, "run_times": {"this_property": ["r²SCAN single point with band energies (10 atoms, 256 k-points, bands at 50 k-points): 28 s on 4 vCPUs (AMD EPYC).", "r²SCAN single point with band energies, 6 runs (10 atoms, 256 k-points): from 17 s (bands at 112 k-points) to 35 s (bands at 320 k-points) on 16 vCPUs (AMD EPYC), summing to 2.4 min.", "BoltzTraP2, band interpolation and Boltzmann transport, 4 runs (10 atoms, 10 bands): from 9 s (50 irreducible k-points) to 15 s (680 irreducible k-points) on 4 vCPUs (AMD EPYC), summing to 45 s.", "Together these used 44 vCPU-minutes."]}}